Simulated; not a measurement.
{"formula": "TiMnPd4", "space_group": "C2/m", "property": "electric field gradients and quadrupole couplings", "method": {"name": "r²SCAN", "program": "our DFT code", "known_error": "In our tests on 74 crystals, none a known magnet or with a U, 83 quadrupole couplings lay typically 10% from the measured ones, but small ones can be far off, and in four salts with nearly degenerate d orbitals Fe's Mössbauer splittings were mostly 1.6 to 3 times too large."}, "notes": ["The gradients are for atoms at rest. Vzz is the tensor's principal value of largest size. A coupling is the size of eQVzz/h, for the isotope's tabulated quadrupole moment Q (Stone, IAEA, INDC(NDS)-0833, 2021). A site's number counts its element's sites in the structure's order.", "The gradients are those of the magnetic state, whose order, uneven filling of the orbitals or slight distortion can give a site a gradient or an asymmetry that the structure's symmetry forbids. Where it makes a site's atoms differ, the largest is given. An NQR line leaves out the hyperfine field of that order, which would split it.", "The remaining notes are on the crystal's structure and ground state.", "r²SCAN can give a metal moments that are too large, or that the real one lacks, and can choose the wrong order."], "caution": "Some of these results are doubtful; see the notes after them.", "structure": {"cell": {"a": 9.138, "b": 3.562, "c": 5.824, "beta": 108.89}, "sites": [["Ti", "2a", 0, 0, 0], ["Mn", "2c", 0, 0, 0.5], ["Pd", "4i", 0.3418, 0, 0.167], ["Pd", "4i", 0.3401, 0, 0.6732]], "relaxed_in": "r²SCAN", "starting_structure": "a calculated one from the Alexandria database"}, "values": {"sites": {"Ti": {"Vzz_1e21_V_per_m2": -1.86, "asymmetry": 0.97, "isotope": "49Ti", "quadrupole_coupling_size_MHz": 11.1, "highest_NQR_line_MHz": 2.14}, "Mn": {"Vzz_1e21_V_per_m2": -1.85, "asymmetry": 0.39, "Vzz_axis": "along b", "isotope": "55Mn", "quadrupole_coupling_size_MHz": 14.8, "highest_NQR_line_MHz": 4.32}, "Pd1": {"Vzz_1e21_V_per_m2": -4.8, "asymmetry": 0.29, "isotope": "105Pd", "quadrupole_coupling_size_MHz": 76.6, "highest_NQR_line_MHz": 22.6}, "Pd2": {"Vzz_1e21_V_per_m2": -6.7, "asymmetry": 0.76, "isotope": "105Pd", "quadrupole_coupling_size_MHz": 107, "highest_NQR_line_MHz": 29.4}}}, "ground_state": {"method": "r²SCAN", "program": "our DFT code", "energy_above_hull_meV_per_atom": 88, "magnetic_order": "antiferromagnetic"}, "notes_on_the_results": {"notes": ["By Löwdin's projections, Mn's d orbitals hold 5.45 electrons, and dxy + dx²−y² − (dxz + dyz)/2 − dz² is −0.02, with z along the axis of Vzz. These counts move charge from anions to cations, so they compare only between sites with like neighbours, and to about 0.03 electron. A positive imbalance makes Vzz more positive, but uneven p orbitals, which aren't counted, often outweigh it.", "The gradient at Pd1 and Pd2 is what is left of large parts that cancel. In our repeats of gradients over 0.3 × 10²¹ V/m² that passed our other checks, our DFT code's and VASP's sizes differed by over a quarter at 3 of 36 sites of Pd and 12 of 55 of Pt.", "At Ti, Pd1 and Pd2, a coarser mesh of k-points may change the gradient by up to a quarter, or by 0.04 × 10²¹ V/m² where it is small.", "Where the asymmetry is near 1, Vzz's sign and axis say little."]}, "run_times": {"this_property": ["Our DFT code, r²SCAN single point with electric field gradients, 2 runs (12 atoms, spin-polarised): 45 s (486 k-points) and 2.7 min (1,056 k-points) on 16 vCPUs.", "Our DFT code, r²SCAN single point (12 atoms, 486 k-points, spin-polarised): 70 s on 16 vCPUs (AMD EPYC).", "Together these used 74 vCPU-minutes."]}}